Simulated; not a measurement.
{"series": "dissociative adsorption, as the site's atoms change (reaction: NH₃(g) → NH₂* + H*; crystal: Si; face: (001)-2×1; cover of the other sites: none; site: neighbouring atoms of two dimers in one row)", "what_changes": "the site's atoms", "about": "These values are gathered from the members' own records, and the series may have further members that aren't given here. A pair of members is compared in the methods that have both. The methods disagree on it if two put it in opposite orders, each by more than any stated margin, and it's otherwise too close to tell if one is within that margin. Signs are counted likewise. A percentage is null where the mean size is within the margin. Agreement between methods doesn't show that they're right.", "quantities": [{"quantity": "the barrier from the lowest earlier minimum on the surface to the saddle, in eV", "methods_and_checks": ["Plane-wave PAW DFT on slabs in the DFT code, with no zero-point terms. A learned potential proposed the structures, r²SCAN+rVV10 converged them, and any other method is a single point on those. This sort of step missed our check against measurements. Against 3 measured activation energies of hydrides' and HCl's sticking on Si(001) and Ge(001), with zero-point terms added and the lowest of our mechanisms for each, r²SCAN+rVV10 was off by 0.33 eV on average (98% of their mean size), and too low in each. On the same structures the error was 0.26 eV (77%) in HSE06-D3(BJ), 0.21 eV (62%) in rev-vdW-DF2, 0.19 eV (57%) in RPBE. An apparent activation energy of sticking is only a rough measure of the saddle's energy from the gas. RPBE has no dispersion term, so can put a state that dispersion binds, as it does a large adsorbed molecule, far too high. The methods' agreement is therefore also counted without it."], "members": [{"member": "at neighbouring atoms of two dimers in one row (bare Ge and bare Ge)", "note": "Its own record lists a doubt.", "r²SCAN+rVV10": 1.64, "HSE06-D3(BJ)": 1.78, "rev-vdW-DF2": 1.6, "RPBE": 1.65}, {"member": "at neighbouring atoms of two dimers in one row (bare Si and bare Ge)", "note": "Its own record lists a doubt.", "r²SCAN+rVV10": 1.11, "HSE06-D3(BJ)": 1.28, "rev-vdW-DF2": 1.09, "RPBE": 1.15}, {"member": "at neighbouring atoms of two dimers in one row (bare Si and bare Si)", "note": "Its own record lists a doubt.", "r²SCAN+rVV10": 0.88, "HSE06-D3(BJ)": 1.05, "rev-vdW-DF2": 0.82, "RPBE": 0.89}], "agreement": {"margin": 0.03, "all methods but RPBE": {"on_each_member's_sign": {"agree": 3, "disagree": 0}, "on_each_pair's_order": {"agree": 3, "disagree": 0}}, "all methods": {"on_each_member's_sign": {"agree": 3, "disagree": 0}, "on_each_pair's_order": {"agree": 3, "disagree": 0}}, "HSE06-D3(BJ) against r²SCAN+rVV10": {"on_each_member's_sign": {"agree": 3, "disagree": 0}, "on_each_pair's_order": {"agree": 3, "disagree": 0}, "mean_difference": 0.16, "mean_absolute_difference_as_percent_of_the_mean_size": 13.2, "mean_absolute_difference_in_changes_between_members_as_percent_of_their_mean_size": 3.9}, "rev-vdW-DF2 against r²SCAN+rVV10": {"on_each_member's_sign": {"agree": 3, "disagree": 0}, "on_each_pair's_order": {"agree": 3, "disagree": 0}, "mean_difference": -0.04, "mean_absolute_difference_as_percent_of_the_mean_size": 3.3, "mean_absolute_difference_in_changes_between_members_as_percent_of_their_mean_size": 5.3}, "RPBE against r²SCAN+rVV10": {"on_each_member's_sign": {"agree": 3, "disagree": 0}, "on_each_pair's_order": {"agree": 3, "disagree": 0}, "mean_difference": 0.02, "mean_absolute_difference_as_percent_of_the_mean_size": 1.7, "mean_absolute_difference_in_changes_between_members_as_percent_of_their_mean_size": 3.9}}}, {"quantity": "the largest rise on the whole way from the reactants to the products, any desorption included, in eV", "methods_and_checks": ["Plane-wave PAW DFT on slabs in the DFT code, with no zero-point terms. A learned potential proposed the structures, r²SCAN+rVV10 converged them, and any other method is a single point on those. This sort of step missed our check against measurements. Against 3 measured activation energies of hydrides' and HCl's sticking on Si(001) and Ge(001), with zero-point terms added and the lowest of our mechanisms for each, r²SCAN+rVV10 was off by 0.33 eV on average (98% of their mean size), and too low in each. On the same structures the error was 0.26 eV (77%) in HSE06-D3(BJ), 0.21 eV (62%) in rev-vdW-DF2, 0.19 eV (57%) in RPBE. An apparent activation energy of sticking is only a rough measure of the saddle's energy from the gas. RPBE has no dispersion term, so can put a state that dispersion binds, as it does a large adsorbed molecule, far too high. The methods' agreement is therefore also counted without it."], "members": [{"member": "at neighbouring atoms of two dimers in one row (bare Ge and bare Ge)", "note": "Its own record lists a doubt.", "r²SCAN+rVV10": 1.64, "HSE06-D3(BJ)": 1.78, "rev-vdW-DF2": 1.6, "RPBE": 1.65}, {"member": "at neighbouring atoms of two dimers in one row (bare Si and bare Ge)", "note": "Its own record lists a doubt.", "r²SCAN+rVV10": 1.11, "HSE06-D3(BJ)": 1.28, "rev-vdW-DF2": 1.09, "RPBE": 1.15}, {"member": "at neighbouring atoms of two dimers in one row (bare Si and bare Si)", "note": "Its own record lists a doubt.", "r²SCAN+rVV10": 0.88, "HSE06-D3(BJ)": 1.05, "rev-vdW-DF2": 0.82, "RPBE": 0.89}], "agreement": {"margin": 0.03, "all methods but RPBE": {"on_each_member's_sign": {"agree": 3, "disagree": 0}, "on_each_pair's_order": {"agree": 3, "disagree": 0}}, "all methods": {"on_each_member's_sign": {"agree": 3, "disagree": 0}, "on_each_pair's_order": {"agree": 3, "disagree": 0}}, "HSE06-D3(BJ) against r²SCAN+rVV10": {"on_each_member's_sign": {"agree": 3, "disagree": 0}, "on_each_pair's_order": {"agree": 3, "disagree": 0}, "mean_difference": 0.16, "mean_absolute_difference_as_percent_of_the_mean_size": 13.2, "mean_absolute_difference_in_changes_between_members_as_percent_of_their_mean_size": 3.9}, "rev-vdW-DF2 against r²SCAN+rVV10": {"on_each_member's_sign": {"agree": 3, "disagree": 0}, "on_each_pair's_order": {"agree": 3, "disagree": 0}, "mean_difference": -0.04, "mean_absolute_difference_as_percent_of_the_mean_size": 3.3, "mean_absolute_difference_in_changes_between_members_as_percent_of_their_mean_size": 5.3}, "RPBE against r²SCAN+rVV10": {"on_each_member's_sign": {"agree": 3, "disagree": 0}, "on_each_pair's_order": {"agree": 3, "disagree": 0}, "mean_difference": 0.02, "mean_absolute_difference_as_percent_of_the_mean_size": 1.7, "mean_absolute_difference_in_changes_between_members_as_percent_of_their_mean_size": 3.9}}}, {"quantity": "the saddle's energy from the gas, in eV", "methods_and_checks": ["Plane-wave PAW DFT on slabs in the DFT code, with no zero-point terms. A learned potential proposed the structures, r²SCAN+rVV10 converged them, and any other method is a single point on those. This sort of step missed our check against measurements. Against 3 measured activation energies of hydrides' and HCl's sticking on Si(001) and Ge(001), with zero-point terms added and the lowest of our mechanisms for each, r²SCAN+rVV10 was off by 0.33 eV on average (98% of their mean size), and too low in each. On the same structures the error was 0.26 eV (77%) in HSE06-D3(BJ), 0.21 eV (62%) in rev-vdW-DF2, 0.19 eV (57%) in RPBE. An apparent activation energy of sticking is only a rough measure of the saddle's energy from the gas. RPBE has no dispersion term, so can put a state that dispersion binds, as it does a large adsorbed molecule, far too high. The methods' agreement is therefore also counted without it."], "members": [{"member": "at neighbouring atoms of two dimers in one row (bare Ge and bare Ge)", "note": "Its own record lists a doubt.", "r²SCAN+rVV10": -0.05, "HSE06-D3(BJ)": 0.11, "rev-vdW-DF2": 0.12, "RPBE": 0.55}, {"member": "at neighbouring atoms of two dimers in one row (bare Si and bare Ge)", "note": "Its own record lists a doubt.", "r²SCAN+rVV10": -0.58, "HSE06-D3(BJ)": -0.4, "rev-vdW-DF2": -0.41, "RPBE": 0.05}, {"member": "at neighbouring atoms of two dimers in one row (bare Si and bare Si)", "note": "Its own record lists a doubt.", "r²SCAN+rVV10": -0.77, "HSE06-D3(BJ)": -0.61, "rev-vdW-DF2": -0.65, "RPBE": -0.2}], "agreement": {"margin": 0.03, "all methods but RPBE": {"on_each_member's_sign": {"agree": 2, "disagree": 1}, "on_each_pair's_order": {"agree": 3, "disagree": 0}}, "all methods": {"on_each_member's_sign": {"agree": 1, "disagree": 2}, "on_each_pair's_order": {"agree": 3, "disagree": 0}}, "HSE06-D3(BJ) against r²SCAN+rVV10": {"on_each_member's_sign": {"agree": 2, "disagree": 1}, "on_each_pair's_order": {"agree": 3, "disagree": 0}, "mean_difference": 0.167, "mean_absolute_difference_as_percent_of_the_mean_size": 35.7, "mean_absolute_difference_in_changes_between_members_as_percent_of_their_mean_size": 2.8}, "rev-vdW-DF2 against r²SCAN+rVV10": {"on_each_member's_sign": {"agree": 2, "disagree": 1}, "on_each_pair's_order": {"agree": 3, "disagree": 0}, "mean_difference": 0.153, "mean_absolute_difference_as_percent_of_the_mean_size": 32.9, "mean_absolute_difference_in_changes_between_members_as_percent_of_their_mean_size": 6.9}, "RPBE against r²SCAN+rVV10": {"on_each_member's_sign": {"agree": 1, "disagree": 2}, "on_each_pair's_order": {"agree": 3, "disagree": 0}, "mean_difference": 0.6, "mean_absolute_difference_as_percent_of_the_mean_size": 128.6, "mean_absolute_difference_in_changes_between_members_as_percent_of_their_mean_size": 8.3}}}, {"quantity": "the adsorption energy, in eV", "methods_and_checks": ["Plane-wave PAW DFT on slabs in the DFT code, with no zero-point terms. A learned potential proposed the structures, r²SCAN+rVV10 converged them, and any other method is a single point on those. This sort of step missed our check against measurements. Against 3 measured activation energies of hydrides' and HCl's sticking on Si(001) and Ge(001), with zero-point terms added and the lowest of our mechanisms for each, r²SCAN+rVV10 was off by 0.33 eV on average (98% of their mean size), and too low in each. On the same structures the error was 0.26 eV (77%) in HSE06-D3(BJ), 0.21 eV (62%) in rev-vdW-DF2, 0.19 eV (57%) in RPBE. An apparent activation energy of sticking is only a rough measure of the saddle's energy from the gas. RPBE has no dispersion term, so can put a state that dispersion binds, as it does a large adsorbed molecule, far too high. The methods' agreement is therefore also counted without it."], "members": [{"member": "at neighbouring atoms of two dimers in one row (bare Ge and bare Ge)", "note": "Its own record lists a doubt.", "r²SCAN+rVV10": -1.68, "HSE06-D3(BJ)": -1.67, "rev-vdW-DF2": -1.49, "RPBE": -1.09}, {"member": "at neighbouring atoms of two dimers in one row (bare Si and bare Ge)", "note": "Its own record lists a doubt.", "r²SCAN+rVV10": -1.69, "HSE06-D3(BJ)": -1.68, "rev-vdW-DF2": -1.49, "RPBE": -1.1}, {"member": "at neighbouring atoms of two dimers in one row (bare Si and bare Si)", "note": "Its own record lists a doubt.", "r²SCAN+rVV10": -1.66, "HSE06-D3(BJ)": -1.65, "rev-vdW-DF2": -1.47, "RPBE": -1.09}], "agreement": {"margin": 0.03, "all methods but RPBE": {"on_each_member's_sign": {"agree": 3, "disagree": 0}, "on_each_pair's_order": {"agree": 0, "disagree": 0, "too_close_to_tell": 3}}, "all methods": {"on_each_member's_sign": {"agree": 3, "disagree": 0}, "on_each_pair's_order": {"agree": 0, "disagree": 0, "too_close_to_tell": 3}}, "HSE06-D3(BJ) against r²SCAN+rVV10": {"on_each_member's_sign": {"agree": 3, "disagree": 0}, "on_each_pair's_order": {"agree": 0, "disagree": 0, "too_close_to_tell": 3}, "mean_difference": 0.01, "mean_absolute_difference_as_percent_of_the_mean_size": 0.6, "mean_absolute_difference_in_changes_between_members_as_percent_of_their_mean_size": null}, "rev-vdW-DF2 against r²SCAN+rVV10": {"on_each_member's_sign": {"agree": 3, "disagree": 0}, "on_each_pair's_order": {"agree": 0, "disagree": 0, "too_close_to_tell": 3}, "mean_difference": 0.193, "mean_absolute_difference_as_percent_of_the_mean_size": 11.5, "mean_absolute_difference_in_changes_between_members_as_percent_of_their_mean_size": null}, "RPBE against r²SCAN+rVV10": {"on_each_member's_sign": {"agree": 3, "disagree": 0}, "on_each_pair's_order": {"agree": 0, "disagree": 0, "too_close_to_tell": 3}, "mean_difference": 0.583, "mean_absolute_difference_as_percent_of_the_mean_size": 34.8, "mean_absolute_difference_in_changes_between_members_as_percent_of_their_mean_size": null}}}, {"quantity": "the reaction energy, in eV", "methods_and_checks": ["Plane-wave PAW DFT on slabs in the DFT code, with no zero-point terms. A learned potential proposed the structures, r²SCAN+rVV10 converged them, and any other method is a single point on those. This sort of step missed our check against measurements. Against 3 measured activation energies of hydrides' and HCl's sticking on Si(001) and Ge(001), with zero-point terms added and the lowest of our mechanisms for each, r²SCAN+rVV10 was off by 0.33 eV on average (98% of their mean size), and too low in each. On the same structures the error was 0.26 eV (77%) in HSE06-D3(BJ), 0.21 eV (62%) in rev-vdW-DF2, 0.19 eV (57%) in RPBE. An apparent activation energy of sticking is only a rough measure of the saddle's energy from the gas. RPBE has no dispersion term, so can put a state that dispersion binds, as it does a large adsorbed molecule, far too high. The methods' agreement is therefore also counted without it."], "members": [{"member": "at neighbouring atoms of two dimers in one row (bare Ge and bare Ge)", "note": "Its own record lists a doubt.", "r²SCAN+rVV10": -0.98, "HSE06-D3(BJ)": -0.85, "rev-vdW-DF2": -0.48, "RPBE": -0.15}, {"member": "at neighbouring atoms of two dimers in one row (bare Si and bare Ge)", "note": "Its own record lists a doubt.", "r²SCAN+rVV10": -1.77, "HSE06-D3(BJ)": -1.61, "rev-vdW-DF2": -1.26, "RPBE": -0.88}, {"member": "at neighbouring atoms of two dimers in one row (bare Si and bare Si)", "note": "Its own record lists a doubt.", "r²SCAN+rVV10": -2.2, "HSE06-D3(BJ)": -2.03, "rev-vdW-DF2": -1.75, "RPBE": -1.38}], "agreement": {"margin": 0.03, "all methods but RPBE": {"on_each_member's_sign": {"agree": 3, "disagree": 0}, "on_each_pair's_order": {"agree": 3, "disagree": 0}}, "all methods": {"on_each_member's_sign": {"agree": 3, "disagree": 0}, "on_each_pair's_order": {"agree": 3, "disagree": 0}}, "HSE06-D3(BJ) against r²SCAN+rVV10": {"on_each_member's_sign": {"agree": 3, "disagree": 0}, "on_each_pair's_order": {"agree": 3, "disagree": 0}, "mean_difference": 0.153, "mean_absolute_difference_as_percent_of_the_mean_size": 9.3, "mean_absolute_difference_in_changes_between_members_as_percent_of_their_mean_size": 3.3}, "rev-vdW-DF2 against r²SCAN+rVV10": {"on_each_member's_sign": {"agree": 3, "disagree": 0}, "on_each_pair's_order": {"agree": 3, "disagree": 0}, "mean_difference": 0.487, "mean_absolute_difference_as_percent_of_the_mean_size": 29.5, "mean_absolute_difference_in_changes_between_members_as_percent_of_their_mean_size": 4.9}, "RPBE against r²SCAN+rVV10": {"on_each_member's_sign": {"agree": 3, "disagree": 0}, "on_each_pair's_order": {"agree": 3, "disagree": 0}, "mean_difference": 0.847, "mean_absolute_difference_as_percent_of_the_mean_size": 51.3, "mean_absolute_difference_in_changes_between_members_as_percent_of_their_mean_size": 5.7}}}]}